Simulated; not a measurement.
{"formula": "SrLa2Ru", "space_group": "P-3m1", "property": "magnetic ground state among collinear orders", "method": {"name": "r²SCAN", "program": "dft", "known_error": "On metals with no moment on V to Ni or in an f shell in our tests, it told rightly whether a magnet has a net moment or is an antiferromagnet in 4 of 7, gave moments to 7 of 18 that have no magnetic order, and made weak magnets' moments several times too large. Its competing phases and elements may have used any of our builds. Put on one zero, their energies agreed within 0.13 meV per atom in nine of ten, but about one magnetic run in fifty ended in another state."}, "notes": ["The moments are spins alone, and a site's is that within a sphere whose radius is about 0.4 of its atom's shortest bond.", "The polarisation is averaged over about 0.1 eV."], "caution": "Some of these results are doubtful; see the notes after them.", "values": {"magnetic_order": "ferromagnetic", "kind_of_order_is_decided_in_this_method": true, "net_moment_μB_per_formula_unit": 0.23, "magnetisation_T": 0.018, "site_moments_μB": {"Ru": 0.03}, "spin_polarisation_at_fermi_level_percent": 8, "list_of_orders": [{"order": "parallel spins", "energy_meV_per_magnetic_atom": 0}, {"order": "no moments", "energy_meV_per_magnetic_atom": 13.8}]}, "structure": {"cell": {"a": 4.227, "c": 9.817}, "sites": [["Sr", "1a", 0, 0, 0], ["La", "2d", "1/3", "2/3", 0.3517], ["Ru", "1b", 0, 0, 0.5]], "relaxed_in": "r²SCAN", "starting_structure": "a calculated one from the Alexandria database"}, "ground_state": {"method": "r²SCAN", "program": "dft", "energy_above_hull_meV_per_atom": 64}, "notes_on_the_results": {"notes": ["By their coarse meshes of k-points, the list's energies can be several meV off.", "DFT often gives a metal weak moments that the real one lacks, so this one's may not be real.", "This is the lowest state found from five collinear starts. The list's distances and energies, per Ru, are from rougher runs with fewer k-points, on the structure relaxed from parallel spins. With the two compared states relaxed and with the full k-points, the best other state lies 9.5 meV per Ru higher. Most of the moment lies outside the spheres of the atoms that count as magnetic, so these energies aren't couplings between those atoms' spins."]}}